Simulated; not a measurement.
{"formula": "Pb5Cu(SeO3)4Cl4", "space_group": "C2/c", "property": "Bader charges", "method": {"name": "r²SCAN, with Bader's analysis of the density", "program": "our DFT code", "known_error": "In our tests on over 100 crystals, our DFT code's and VASP's mean charges of an element differed by 0.01 e in the median, and by about 0.3 e at most, in perchlorates, where our DFT code's match a calculation with all the electrons."}, "notes": ["Sites are numbered by element in the order of the structure's list, and are given only where an element's atoms differ by 0.05 e or more.", "A Bader charge is not an oxidation state: in a salt it's usually smaller, and in an alloy it also counts how the atoms share the space.", "Our own script averages the atoms' charges, and gives any maximum of the density on a bond between two like atoms of a non-metal or metalloid to those atoms.", "The values leave out spin–orbit coupling.", "The remaining notes are on the crystal's structure and ground state.", "r²SCAN can choose the wrong magnetic order, or give one to a crystal that really has none."], "caution": "The crystal's structure or ground state is in some doubt; see the notes after the results.", "values": {"mean_charges_e": {"Pb": 1.47, "Cu": 1.23, "Se": 2.04, "Cl": -0.72, "O": -1.15}, "charges_of_unlike_sites_e": {"Pb1": 1.54, "Pb2": 1.48, "Pb3": 1.43}, "mean_basin_volumes_Å3": {"Pb": 21.8, "Cu": 9.6, "Se": 15.9, "Cl": 29.7, "O": 14.2}}, "structure": {"cell": {"a": 24.939, "b": 5.447, "c": 14.182, "beta": 101.98}, "sites": [["Pb", "4e", 0, 0.0643, 0.25], ["Pb", "8f", 0.1086, 0.4331, 0.6772], ["Pb", "8f", 0.2309, 0.016, 0.1309], ["Cu", "4a", 0, 0, 0], ["Se", "8f", 0.0445, 0.4873, 0.9172], ["Se", "8f", 0.1653, 0.0093, 0.3254], ["Cl", "8f", 0.1103, 0.0205, 0.5392], ["Cl", "8f", 0.2067, 0.4975, 0.0392], ["O", "8f", -0.0001, 0.2392, 0.892], ["O", "8f", 0.0055, 0.2869, 0.0883], ["O", "8f", 0.0616, 0.4571, 0.3107], ["O", "8f", 0.1005, 0.0502, 0.765], ["O", "8f", 0.1855, 0.2527, 0.2654], ["O", "8f", 0.1957, 0.2236, 0.7709]], "relaxed_in": "r²SCAN", "starting_structure": "a measured one from the Crystallography Open Database"}, "ground_state": {"method": "r²SCAN", "program": "our DFT code", "energy_above_hull_meV_per_atom": 0, "magnetic_order": "antiferromagnetic"}, "notes_on_the_results": {"notes": ["The remaining notes are on the crystal's structure and ground state.", "Without a U, the gap in r²SCAN of a compound with moments on an open d shell can be several times too narrow."]}, "run_times": {"this_property": ["Our DFT code, r²SCAN single point with Bader charges (104 atoms, 30 k-points, spin-polarised): 7.0 min on 32 vCPUs (AMD EPYC)."]}}